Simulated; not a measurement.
{"formula": "GdHO", "space_group": "F-43m", "property": "magnetic ordering temperature, exchange couplings and magnons", "method": {"name": "r²SCAN fit to collinear orders' energies, with a classical Monte Carlo", "program": "The DFT code and UppASD 6.0.2", "known_error": "Our tests had too few crystals with such spins to give its error."}, "notes": ["The couplings are from the energies of collinear orders, with the relaxed crystal held. 14 runs were made, in cells of up to 12 atoms. The k-meshes have 54 to 108 points.", "The Curie–Weiss temperature is much rougher than an ordering temperature, and can have the wrong sign where couplings compete.", "A coupling's neighbours are the number of such pairs that an atom of its first site has, on average.", "With the same couplings, quantum spins S would have mean-field and Curie–Weiss temperatures (S + 1)/S times as large as these classical ones.", "The model leaves out the spins' dipolar energy, which matters where they order at a few kelvin.", "The remaining notes are on the crystal's structure and ground state.", "The gap in r²SCAN is typically 20 to 30% too narrow, by our tests.", "r²SCAN can choose the wrong magnetic order, or give one to a crystal that really has none."], "caution": "Some of these results are doubtful; see the notes after them.", "structure": {"cell": {"a": 5.367}, "sites": [["Gd", "4a", 0, 0, 0], ["O", "4c", 0.25, 0.25, 0.25], ["H", "4d", 0.75, 0.75, 0.75]], "relaxed_in": "r²SCAN", "starting_structure": "a calculated one from the Open Quantum Materials Database"}, "values": {"neel_temperature_K": 3.5, "mean_field_temperature_K": 10, "curie_weiss_temperature_K": -34, "model_keeps_the_order": true, "magnon_bandwidth_meV": 1.1, "fastest_magnon_speed_km_per_s": 0.43, "mean_spins_with_what_they_induce_μB": {"Gd": 7.0}, "chief_couplings": [{"pair": "Gd–Gd", "distance_Å": 3.79, "neighbours": 12, "spins": "67% opposed", "J_meV": -0.7}, {"pair": "Gd–Gd", "distance_Å": 5.37, "neighbours": 6, "spins": "33% opposed", "J_meV": -0.05}, {"pair": "Gd–Gd", "distance_Å": 6.57, "neighbours": 24, "spins": "33% opposed", "J_meV": 0.0}, {"pair": "Gd–Gd", "distance_Å": 7.59, "neighbours": 12, "spins": "67% opposed", "J_meV": 0.0}]}, "ground_state": {"method": "r²SCAN", "program": "dft", "energy_above_hull_meV_per_atom": 0, "magnetic_order": "antiferromagnetic"}, "notes_on_the_results": {"notes": ["They are fitted to E = −Σ J e·e over pairs of unit vectors, so a positive J favours parallel spins. There are 4 couplings, out to 7.6 Å, which take in those of longer bonds. The fit misses the energies by 0.01 meV per spin, where those energies span 5.7 meV per spin.", "All of one atom's couplings add up to: Gd +2.67 meV. In such a sum each counts as positive where it favours this order. In the model, parallel spins lie 5.7 meV per spin above this order, with the structure held.", "In the model this order is stable against every small turn, so no spiral, canting or other order lies lower.", "In one direction its order has next to no stiffness, since its layers or chains are hardly coupled or since couplings cancel, and a lone layer or chain of such spins never quite orders. So the Monte Carlo's figure is only an estimate: the temperature at which the order spreads across the finite sample that was simulated, or across one of its layers. Whether and where the real crystal orders would depend on its anisotropy and on quantum fluctuations, which are left out. Couplings that oppose this order cancel 54% of those that favour it. The Monte Carlo's figure is sensitive to errors in that share.", "The magnons are from linear spin-wave theory without anisotropy. The lowest branch's long waves travel at up to 0.04 km/s. Another branch, with little or no gap, reaches 0.43 km/s, by the same theory in our own scripts. The second is taken as the magnons' speed."]}, "run_times": {"this_property": ["r²SCAN single point, 14 runs (spin-polarised): from 4 s (12 atoms, 54 k-points) to 27 s (12 atoms, 60 k-points) on 4 vCPUs, summing to 2.4 min.", "UppASD, classical Heisenberg Monte Carlo temperature scan with the model's ground state and spin waves (4 spins and 108 couplings per cell, supercells of some thousands of spins): 24 s on 16 vCPUs (Intel Xeon).", "Together these used 16 vCPU-minutes."]}}